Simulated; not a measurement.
{"formula": "Ca3AlSb3", "space_group": "Pnma", "property": "Mössbauer parameters", "of": {"nucleus": "121Sb"}, "method": {"name": "r²SCAN+rVV10", "program": "dft", "known_error": "In our tests its isomer shifts missed 16 measured ones by 0.5 mm/s on average, and its quadrupole couplings missed 83 measured ones of various elements, three of them Sb's, by 10% in the median."}, "notes": ["The parameters are for atoms at rest. Velocities are for the γ ray of 37.13 keV. The coupling is eQVzz, for the ground level's tabulated quadrupole moment Q of −543 mb (Stone, IAEA, INDC(NDS)-0833, 2021). A site's number counts its element's sites in the structure's order.", "The isomer shift is against InSb, from the density at the nucleus by a straight line that is fitted to the measured shifts of 16 sites. In our tests that line put InSb itself at +0.47 mm/s, and not at zero. How well it ranks similar crystals hasn't been tested.", "Spin–orbit coupling is left out, which can move the gradients at and beside Sb. In our tests it moved some heavy elements' by next to nothing, and Bi's in Bi₂Se₃ by over half.", "The remaining notes are on the crystal's structure and ground state.", "Without spin–orbit coupling, a narrow gap in r²SCAN+rVV10 of a compound of Sb, Te, Hg or Tl can be too wide as well as too narrow.", "With spin–orbit coupling a gap in r²SCAN+rVV10 is usually too narrow, so it needn't be nearer the real one than the gap without."], "caution": "The crystal's structure or ground state is in some doubt; see the notes after the results.", "structure": {"cell": {"a": 12.851, "b": 4.486, "c": 14.225}, "sites": [["Ca", "4c", 0.0597, 0.25, 0.111], ["Ca", "4c", 0.2723, 0.25, 0.2797], ["Ca", "4c", 0.3492, 0.25, 0.9956], ["Al", "4c", 0.0667, 0.25, 0.7029], ["Sb", "4c", 0.0402, 0.25, 0.3509], ["Sb", "4c", 0.1128, 0.25, 0.8898], ["Sb", "4c", 0.2556, 0.25, 0.6194]], "relaxed_in": "r²SCAN+rVV10", "starting_structure": "a calculated one from the Materials Project"}, "values": {"sites": {"Sb1": {"isomer_shift_mm_per_s": 1.32, "quadrupole_coupling_mm_per_s": 7.7, "Vzz_1e21_V_per_m2": -17.6, "asymmetry": 0.66, "Vzz_axis": "at 86° to its shortest bond (to Al)"}, "Sb2": {"isomer_shift_mm_per_s": 1.19, "quadrupole_coupling_mm_per_s": -9.65, "Vzz_1e21_V_per_m2": 22.0, "asymmetry": 0.31, "Vzz_axis": "at 12° to its shortest bond (to Al)"}, "Sb3": {"isomer_shift_mm_per_s": 1.18, "quadrupole_coupling_mm_per_s": -8.16, "Vzz_1e21_V_per_m2": 18.6, "asymmetry": 0.12, "Vzz_axis": "towards a neighbouring Al"}}, "mean_isomer_shift_mm_per_s": 1.23}, "ground_state": {"method": "r²SCAN+rVV10", "program": "dft", "energy_above_hull_meV_per_atom": 0, "magnetic_order": "none"}, "notes_on_the_results": {"notes": ["By Löwdin's projections, Sb1's valence shell holds 1.51 s and 4.02 p electrons, of which the p orbital along the axis of Vzz holds 1.51 electrons, and the two across it 1.26 each on average; Sb2's valence shell holds 1.55 s and 4.11 p electrons, of which the p orbital along the axis of Vzz holds 1.18 electrons, and the two across it 1.46 each on average; Sb3's valence shell holds 1.55 s and 4.10 p electrons, of which the p orbital along the axis of Vzz holds 1.19 electrons, and the two across it 1.45 each on average. These counts move charge from anions to cations, so they compare only between sites with like neighbours, and to about 0.03 electron. In our tests such counts followed large changes of a gradient, but not always those of about 10%. In a few test crystals an s electron was worth about −19 mm/s of shift, and a p electron +1.", "The remaining notes are on the crystal's structure and ground state.", "The ground state's band edges weren't searched for again with spin–orbit coupling, so its gap with that may be too wide."]}, "run_times": {"this_property": ["r²SCAN+rVV10 single point with electric field gradients (28 atoms, 60 k-points): 20 s on 16 vCPUs (AMD EPYC).", "r²SCAN+rVV10 single point (28 atoms, 60 k-points): 31 s on 16 vCPUs (AMD EPYC).", "Together these used 14 vCPU-minutes."]}}